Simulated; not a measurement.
{"formula": "Na3NpCl6", "space_group": "R-3", "property": "relaxed structure and formation energy", "method": {"name": "r²SCAN+U (U = 1 eV on Np)", "program": "dft", "known_error": "On 18 oxides and halides of Np and Pu in our tests, each left out of the fit of its elements' energies, it missed measured formation enthalpies by 0.04 eV per atom on average, but, partly against estimated enthalpies, it put some halides 0.05 to 0.27 too low."}, "notes": ["A learned potential took the relaxation's first steps, and DFT finished it. No distortion of lower symmetry was looked for, except any that an order of spins or orbitals brings, so the crystal may be unstable against one.", "The values with spin–orbit coupling rest on a further run, with no atom moved and the spins started along c. All the others leave it out.", "The hull is built from a list of measured and predicted phases of these elements, in the same method. Most of those were relaxed by a learned potential and then loosely by DFT, which in a few left the potential's cell as it was.", "The energies of the metals with a U, and of O₂, F₂ and Cl₂, each have a shift that is fitted to measured formation enthalpies.", "In our tests on halides, partly against estimated enthalpies, the method favoured trivalent Np too much, by up to 0.25 eV per atom, which bears on the energy above the hull.", "A label such as Na1 counts that element's sites, in the structure's order.", "The formation energy is relative to bcc Na, Np's fitted energy and Cl₂'s fitted energy.", "Our list of phases has no other structure of this formula, so none was compared.", "The moments on neptunium are the spins alone, without the orbital moment, which opposes the spin and is usually as large or larger. The real moments on neptunium, and their order, may be quite different, or they may vanish.", "Neptunium has no stable isotope, so this crystal is radioactive.", "The formation energy isn't corrected for spin–orbit coupling.", "In our tests on NpO₂ and PuO₂, the gap in r²SCAN+U was 0.9 to 1.4 eV too narrow (against the measured gaps in McCleskey et al., J. Appl. Phys. 113, 013515, 2013).", "r²SCAN+U can choose the wrong magnetic order, or give one to a crystal that really has none."], "caution": "Some of these results are doubtful; see the notes after them.", "values": {"formation_energy_eV_per_atom": -2.197, "energy_above_hull_meV_per_atom": 39, "band_gap_eV": 2.85, "gap_is_direct": true, "least_direct_gap_eV": 2.85, "density_g_per_cm3": 3.09, "volume_Å3_per_atom": 27.87, "magnetic_order": "ferromagnetic", "kind_of_order_is_decided_in_this_method": false, "net_moment_μB_per_formula_unit": 4.0, "band_gap_with_spin_orbit_eV": 2.82, "dimensions_of_bonding": 3, "is_polar": false, "nearest_neighbours_Å": {"Na–Cl": 2.74, "Np–Cl": 2.76}, "neighbours": {"Na1": "6 Cl at 2.81 Å [NaCl₆ octahedron]", "Na2": "6 Cl (3 at 2.74 and 3 at 2.92 Å) [NaCl₆ octahedron, angles 78 to 106°]", "Np": "6 Cl at 2.76 Å [NpCl₆ octahedron, angles 84 to 96°]", "Cl": "3 Na (1 at 2.74, 1 at 2.81 and 1 at 2.92 Å) and 1 Np at 2.76 Å"}, "shortest_distances_of_other_pairs_Å": {"Na–Np": 3.76}, "lowest_mixture_of_other_formulas": [{"formula": "NaCl", "space_group": "Fm-3m", "share_of_atoms": 0.6, "formation_energy_eV_per_atom": -2.086, "structure_is_from": "the Materials Project"}, {"formula": "NpCl3", "space_group": "P6_3/m", "share_of_atoms": 0.4, "formation_energy_eV_per_atom": -2.461, "structure_is_from": "the Materials Project"}], "energy_above_that_mixture_meV_per_atom": 39}, "structure": {"cell": {"a": 6.989, "c": 19.768}, "sites": [["Na", "3a", 0, 0, 0], ["Na", "6c", 0, 0, 0.3096], ["Np", "3b", 0, 0, 0.5], ["Cl", "18f", 0.0176, 0.3131, 0.5889]], "relaxed_in": "r²SCAN+U (U = 1 eV on Np)", "before_relaxation": {"source": "a calculated one from the Alexandria database", "space_group": "R-3", "cell": {"a": 7.105, "c": 19.678}, "sites": [["Na", "3a", 0, 0, 0], ["Na", "6c", 0, 0, 0.3069], ["Np", "3b", 0, 0, 0.5], ["Cl", "18f", 0.0182, 0.3087, 0.5883]]}}, "notes_on_the_results": {"notes": ["The lowest orders that were compared lie within 1 meV per magnetic atom of each other, so in this method the crystal would order only below about 10 K, if at all, unless other pairs of spins couple more strongly.", "Through its 6 Cl, Na1 shares edges with 6 Na, and corners with 6 Np. Through its 6 Cl, Na2 shares a face with 1 Np, edges with 6 Na, and corners with 3 Np. Through its 6 Cl, Np shares faces with 2 Na, and corners with 12 Na.", "The magnetic order is undecided, since the lowest states are too close to rank with confidence.", "Occupations of the f shells' natural orbitals, out of 1 for each spin, with U = 1 eV on Np: Np, majority 1.00 × 4, 0.04 × 2, 0.01 and minority 0.04 × 2, 0.03, 0.01 × 3, 0.00. These 5f orbitals are found without spin–orbit coupling, which would mix them, so the real states are combinations of them.", "The electrons with a U may settle in several states, and this is the lowest that a search found in this cell.", "The band gap is direct, at Γ. Both edges of the gap belong to the majority spin. The conduction bands are as low at the zone-boundary point k = (0, 0.5, 1), to within 0.01 eV. Here k is in the reciprocal axes of the conventional cell."]}, "run_times": {"relaxation_and_ground_state": ["The learned potential PET-OMat, first guess at the structure, which DFT may not use (10 atoms): 7 s on 4 vCPUs (AMD EPYC).", "r²SCAN+U single point, 6 runs (spin-polarised): from 12 s (10 atoms, 25 k-points, light settings) to 41 s (10 atoms, 50 k-points) on 4 vCPUs (Intel Xeon), summing to 2.2 min.", "r²SCAN+U single point, 5 runs (spin-polarised): from 12 s (20 atoms, 16 k-points, light settings) to 58 s (20 atoms, 100 k-points) on 16 vCPUs (Intel Xeon), summing to 2.5 min.", "r²SCAN+U search for the lowest filling of the orbitals, 2 runs (10 atoms, spin-polarised, light settings): 12 s (16 k-points) and 20 s (2×2×2 k-mesh) on 4 vCPUs (Intel Xeon).", "r²SCAN+U relaxation (10 atoms, 50 k-points, spin-polarised, 7 steps): 40 s on 16 vCPUs (Intel Xeon).", "r²SCAN+U single point with band energies, 2 runs (10 atoms, 200 k-points, spin-polarised): 17 s (bands at 25 k-points) and 29 s (bands at 43 k-points) on 16 vCPUs (Intel Xeon).", "r²SCAN+U single point with band energies (10 atoms, 25 k-points, bands at 18 k-points, spin-polarised): 20 s on 4 vCPUs (Intel Xeon).", "r²SCAN+U+SOC single point with band energies (10 atoms, 25 k-points, bands at 18 k-points): 35 s on 16 vCPUs (Intel Xeon).", "Together these used 85 vCPU-minutes."]}}